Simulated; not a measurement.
{"formula": "Co3Ge", "space_group": "Pm-3m", "property": "plasma frequency and Fermi velocity", "method": {"name": "r²SCAN", "program": "The DFT code and BoltzTraP2 26.3.1", "known_error": "In our tests on 28 metals, its plasma frequencies missed the measured ones by 13% in the median and were mostly too high, most of all in the magnets Fe and FeSn, at 1.7 and 2.6 times the measured."}, "notes": ["BoltzTraP2 interpolated the bands from 168 irreducible k-points. The sums over the Fermi surface are at 300 K, without spin–orbit coupling. The plasma frequency is Drude's, unscreened. All electrons are taken to have one mean free path λ, which isn't calculated. Correlations that make electrons heavier are left out.", "These are the figures of the magnetic order that is given, and can change much with that order.", "The remaining notes are on the crystal's structure and ground state.", "r²SCAN puts the magnetic metals Cr, Fe and Co too low in energy beside many of their compounds, so one that has been made can seem unstable, most of all where that element is among its competing phases.", "r²SCAN can give a metal moments that are too large, or that the real one lacks, and can choose the wrong order."], "values": {"plasma_frequency_eV": 6.0, "rms_fermi_velocity_1e5_m_per_s": 4.75, "resistivity_times_mean_free_path_1e-16_ohm_m2": 8.29, "spin_polarisation_of_current_percent": 68}, "structure": {"cell": {"a": 3.594}, "sites": [["Co", "3c", 0, 0.5, 0.5], ["Ge", "1a", 0, 0, 0]], "relaxed_in": "r²SCAN", "starting_structure": "a calculated one from the Open Quantum Materials Database"}, "ground_state": {"method": "r²SCAN", "program": "dft", "energy_above_hull_meV_per_atom": 111, "magnetic_order": "ferromagnetic"}, "notes_on_the_results": {"notes": ["The mean plasma frequency is 5.50 eV for the majority spin and 2.39 eV for the minority spin, which add in squares. In these sums the two spins have 0.18 and 0.53 states per eV and atom, with root-mean-square velocities of 8.67 and 2.19 × 10⁵ m/s. With one relaxation time, the current's spin polarisation is 68%, in favour of the majority spin.", "The remaining notes are on the crystal's structure and ground state.", "Another structure of this formula, one built by analogy with a form of Fe₃Ge, in space group Fm-3m, lies 77 meV per atom below the crystal."]}, "run_times": {"this_property": ["r²SCAN single point with band energies, 3 runs (4 atoms, 5,488 k-points, spin-polarised): from 19 s (bands at 70 k-points) to 32 s (bands at 320 k-points) on 4 vCPUs (Intel Xeon), summing to 71 s.", "BoltzTraP2, band interpolation and Boltzmann transport, 2 runs (4 atoms, 8 bands): 13 s (168 irreducible k-points) and 14 s (70 irreducible k-points) on 4 vCPUs (AMD EPYC).", "Together these used 6.5 vCPU-minutes."]}}